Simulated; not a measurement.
{"material": "Ti2P", "space_group": "P-62m (189)", "method": "Plane-wave PAW DFT in our DFT code, on a perfect, fully ordered crystal, which may really be disordered, or stable only at another pressure or temperature. The main method, r²SCAN, relaxed it at 0 K within its space group, and searched its primitive cell for a lower electronic or magnetic state. Its Fermi surface is in r²SCAN, PBEsol, LAK (the meta-GGA of Lebeda, Aschebrock and Kümmel) and HSE06, all from that structure and any moments, with no further search. Spin–orbit coupling is left out unless it's named. The interpolated bands were cut into sheets at a row of energies, for a thermal mean at 295 K, and Chambers's formula was summed over the electrons' semiclassical orbits on them, without magnetic breakdown. Except in any section on phonons, the scattering isn't calculated. Every state is assumed to have either the same mean free path λ or the same relaxation time, whose size then cancels from the weak-field Hall coefficient.", "definitions": "The Hall tensor R is that of E = (R B) × J, and is negative for electrons. Its mean is a third of its trace. The Hall density is 1/|eR|, from that mean, and counts the carriers only for a single round pocket. ρλ is the resistivity times an equal path, and its mean is that of the mean conductivity. The Hall mobility is the size of the mean R over the mean resistivity, so in an anisotropic metal it mixes directions. It's left out where the anisotropy is extreme, or puts it above the mobility for every choice of axes. The ballistic conductance is per area of the named plane. x lies along a, y in the plane of a and b, and z at right angles to both.", "tests": "Our tests, as shares of a Hall tensor's largest component (or of 0.5e-10 m³/C, if that is more), for assumed scattering: in the main method, finer meshes and sheets moved about 4,000 metals' tensors at 0 K by a median 0.3%, about one in 100 by over 10%, and the worst by 56%. Our own sum over the triangles stands in for the orbits where the usual sheets failed, where ρλ differs over tenfold between directions, or where the tensors at 0 and 295 K lie very far apart. In PBEsol, VASP with BoltzTraP2 repeated 131 cells of up to 8 atoms within a median 2.5% for equal paths and 5% for equal times, though a tenth were over about 20% off, and the worst 73%. The finer settings moved the mean transverse magnetoresistance at 100 T nm by a median 0.3% of itself and up to 20%, where it's over 0.001%. HSE06's k-mesh is twice as coarse as the others', and neither it nor the phonons' meshes were tested.", "lab_check": "Our Hall coefficients missed their lab check, which was fixed beforehand for equal paths. In 15 nonmagnetic compounds at room temperature, two of them silicides and none an aluminide, the main method's differed from the measured ones by a median 59%, with one sign wrong, and 5 of 14 elements' signs were wrong too. For equal times the compounds' differed by 57%, with no sign wrong. With the phonons' own scattering they differed by 39%, with no sign wrong, in the 14 that gave a value. Most of the measurements are of films or were read off figures, and three doubtful ones were left out. Other studies of three of our worst misses, which we looked for only afterwards, differ from those used by up to tenfold and lie nearer to ours, so these figures may overstate our errors up to twofold.", "series": ["The P–Ti system: Hall coefficients"], "doubts": ["Some of these results are doubtful; see the notes after them."], "with_the_phonons'_scattering": "Its phonons weren't calculated, so its stability is unchecked too.", "Hall_coefficient_at_295_K_for_assumed_scattering_1e-10_m3_C": {"r²SCAN": {"equal_mean_free_paths": {"field along a": -3.71, "field along c": -3.75, "mean": -3.72}, "equal_relaxation_times": {"field along a": -1.57, "field along c": -2.31, "mean": -1.82}}, "PBEsol": {"equal_mean_free_paths": {"field along a": -2.93, "field along c": -4.25, "mean": -3.37}, "equal_relaxation_times": {"field along a": 0.557, "field along c": -2.52, "mean": -0.468}}, "LAK": {"equal_mean_free_paths": {"field along a": -2.31, "field along c": -3.83, "mean": -2.82}, "equal_relaxation_times": {"field along a": -0.305, "field along c": -2.2, "mean": -0.936}}, "HSE06": {"equal_mean_free_paths": {"field along a": -6.6, "field along c": -1.9, "mean": -5.04}, "equal_relaxation_times": {"field along a": -7.33, "field along c": -1.51, "mean": -5.39}}}, "its_mean_for_equal_paths": {"sign": "All 4 methods with a value have it negative, though they share that assumption.", "range_across_methods_1e-10_m3_C": 2.22, "as_percent_of_their_mean_size": 59.0}, "from_that_mean": {"r²SCAN": {"sign": "as of electrons", "Hall_density_1e22_per_cm3": 1.68, "Hall_density_per_atom": 0.246, "Hall_mobility_for_each_nm_of_path_cm2_V_s": 1.82}, "PBEsol": {"sign": "as of electrons", "Hall_density_1e22_per_cm3": 1.85, "Hall_density_per_atom": 0.272, "Hall_mobility_for_each_nm_of_path_cm2_V_s": 1.62}, "LAK": {"sign": "as of electrons", "Hall_density_1e22_per_cm3": 2.21, "Hall_density_per_atom": 0.325, "Hall_mobility_for_each_nm_of_path_cm2_V_s": 1.31}, "HSE06": {"sign": "as of electrons", "Hall_density_1e22_per_cm3": 1.24, "Hall_density_per_atom": 0.182, "Hall_mobility_for_each_nm_of_path_cm2_V_s": 2.26}}, "by_band_in_r²SCAN_for_equal_paths": {"about": "The bands near the Fermi level, upwards in energy, but for those with next to no part. Two that a screw axis sticks together on a face of the zone count as one.", "bands": [{"percent_of_the_conductivity": 1.7, "part_of_the_mean_Hall_coefficient_1e-10_m3_C": 0.618}, {"percent_of_the_conductivity": 75.4, "part_of_the_mean_Hall_coefficient_1e-10_m3_C": 0.134}, {"percent_of_the_conductivity": 15.0, "part_of_the_mean_Hall_coefficient_1e-10_m3_C": -2.9}, {"percent_of_the_conductivity": 7.9, "part_of_the_mean_Hall_coefficient_1e-10_m3_C": -1.57}]}, "magnetoresistance": {"about": "The rise of the resistivity in a field, in % and to no finer than 0.001, for equal paths. It depends only on the field times the path. A mean is over fields and currents along x, y and z. These values have no lab check.", "transverse_mean": {"r²SCAN": {"100 T nm": 1.8, "1000 T nm": 52.0}, "PBEsol": {"100 T nm": 1.7, "1000 T nm": 54.0}, "LAK": {"100 T nm": 1.8, "1000 T nm": 52.0}, "HSE06": {"100 T nm": 1.9, "1000 T nm": 47.0}}, "longitudinal_mean": {"r²SCAN": {"100 T nm": 0.84, "1000 T nm": 17.0}, "PBEsol": {"100 T nm": 0.79, "1000 T nm": 17.0}, "LAK": {"100 T nm": 0.84, "1000 T nm": 17.0}, "HSE06": {"100 T nm": 0.85, "1000 T nm": 14.0}}, "in_r²SCAN_at_100_T_nm": {"field along x": {"current along x": 0.89, "current along y": 1.6, "current along z": 2.4}, "field along y": {"current along x": 1.6, "current along y": 0.87, "current along z": 2.4}, "field along z": {"current along x": 1.5, "current along y": 1.5, "current along z": 0.76}}}, "Fermi_surface": {"r²SCAN": {"rho_lambda_1e-16_ohm_m2": {"along a": 19.7, "along c": 22.4, "mean": 20.5}, "mean_speed_1e5_m_s": 2.13, "ballistic_conductance_1e15_S_m2": {"(0001)": 0.339, "(10-10)": 0.372, "(11-20)": 0.37, "(10-11)": 0.354}}, "PBEsol": {"rho_lambda_1e-16_ohm_m2": {"along a": 20.5, "along c": 21.3, "mean": 20.8}, "mean_speed_1e5_m_s": 1.99, "ballistic_conductance_1e15_S_m2": {"(0001)": 0.347, "(10-10)": 0.359, "(11-20)": 0.358, "(10-11)": 0.358}}, "LAK": {"rho_lambda_1e-16_ohm_m2": {"along a": 20.4, "along c": 23.9, "mean": 21.5}, "mean_speed_1e5_m_s": 2.27, "ballistic_conductance_1e15_S_m2": {"(0001)": 0.322, "(10-10)": 0.358, "(11-20)": 0.356, "(10-11)": 0.336}}, "HSE06": {"rho_lambda_1e-16_ohm_m2": {"along a": 21.4, "along c": 24.3, "mean": 22.3}, "mean_speed_1e5_m_s": 2.85, "ballistic_conductance_1e15_S_m2": {"(0001)": 0.321, "(10-10)": 0.346, "(11-20)": 0.344, "(10-11)": 0.326}}}, "at_0_K": {"Hall_coefficient_1e-10_m3_C": {"r²SCAN": {"equal_mean_free_paths": {"field along a": -3.04, "field along c": -1.7, "mean": -2.6}, "equal_relaxation_times": {"field along a": 0.627, "field along c": -1.06, "mean": 0.066}}}, "largest_change_of_a_component_with_finer_meshes_and_sheets_in_r²SCAN": {"equal_mean_free_paths": {"1e-10_m3_C": 0.007, "percent_of_the_largest_component": 0.2}, "equal_relaxation_times": {"1e-10_m3_C": 0.008, "percent_of_the_largest_component": 0.7}}}, "copper_calculated_likewise": {"Hall_coefficient_at_295_K_1e-10_m3_C": {"with_the_phonons'_scattering": {"r²SCAN": -0.399, "PBEsol": -0.389, "RPBE": -0.477}, "equal_mean_free_paths": {"r²SCAN": -0.357, "PBEsol": -0.358, "LAK": -0.35, "HSE06": -0.375}, "equal_relaxation_times": {"r²SCAN": -0.452, "PBEsol": -0.453, "LAK": -0.444, "HSE06": -0.472}}, "transverse_magnetoresistance_at_100_T_nm_percent": {"r²SCAN": 0.027, "PBEsol": 0.027, "LAK": 0.027, "HSE06": 0.028}}, "structure_in_r²SCAN": {"conventional_cell": {"lengths_A": [6.6027, 6.6027, 3.5025], "angles_deg": [90.0, 90.0, 120.0]}, "primitive_vectors_A": [[6.6027, 0.0, 0.0], [-3.3014, 5.7181, 0.0], [0.0, 0.0, 3.5025]], "fractional_sites": [["Ti", 0.4076, 0.0, 0.0], ["Ti", 0.0, 0.4076, 0.0], ["Ti", 0.5924, 0.5924, 0.0], ["Ti", 0.7461, 0.0, 0.5], ["Ti", 0.0, 0.7461, 0.5], ["Ti", 0.2539, 0.2539, 0.5], ["P", 0.0, 0.0, 0.0], ["P", 0.3333, 0.6667, 0.5], ["P", 0.6667, 0.3333, 0.5]]}, "notes_on_the_results": {"doubts": ["In HSE06 the program warned of a possible lower state, with a gap or unpaired spins, though true metals can get that warning too. None was searched for."]}, "run_times": ["r²SCAN relaxation of the crystal, with a search for lower electronic states, in our DFT code (9 atoms): 166 s on 32 vCPUs (Intel Xeon).", "r²SCAN Fermi sheets at 295 K, with their orbits in a magnetic field, in our DFT code (9 atoms): 183 s on 16 vCPUs (AMD EPYC).", "r²SCAN Fermi sheets at 0 K, with their orbits in a magnetic field, in our DFT code, 2 runs (9 atoms): 25 to 26 s each on 16 vCPUs (AMD EPYC, AMD EPYC 9755).", "PBEsol Fermi sheets at 295 K, with their orbits in a magnetic field, in our DFT code (9 atoms): 149 s on 16 vCPUs (Intel Xeon).", "LAK Fermi sheets at 295 K, with their orbits in a magnetic field, in our DFT code (9 atoms): 144 s on 16 vCPUs (Intel Xeon).", "HSE06 Fermi sheets at 295 K, with their orbits in a magnetic field, in our DFT code (9 atoms): 120 s on 16 vCPUs (AMD EPYC)."]}